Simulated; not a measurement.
{"formula": "La2TiCuAs2O2", "space_group": "P-4m2", "property": "magnetic ground state among collinear orders", "method": {"name": "r²SCAN", "program": "dft", "known_error": "On metals with no moment on V to Ni or in an f shell in our tests, it told rightly whether a magnet has a net moment or is an antiferromagnet in 4 of 7, gave moments to 7 of 18 that have no magnetic order, and made weak magnets' moments several times too large. Its competing phases and elements may have used any of our builds. Put on one zero, their energies agreed within 0.13 meV per atom in nine of ten, but about one magnetic run in fifty ended in another state."}, "notes": ["The moments are spins alone, and a site's is that within a sphere whose radius is about 0.4 of its atom's shortest bond."], "caution": "Some of these results are doubtful; see the notes after them.", "values": {"magnetic_order": "antiferromagnetic", "kind_of_order_is_decided_in_this_method": true, "net_moment_μB_per_formula_unit": 0.0, "site_moments_μB": {"Ti": [0.24, -0.24]}, "list_of_orders": [{"order": "spins opposed in half of the Ti–Ti pairs at 4.08 Å and half at 9.09 Å", "energy_meV_per_magnetic_atom": -12.0}, {"order": "the ground state's order (spins opposed in half of the Ti–Ti pairs at 4.08 Å and all at 9.09 Å)", "energy_meV_per_magnetic_atom": -10.0}, {"order": "spins opposed in half of the Ti–Ti pairs at 4.08 Å and none at 9.09 Å", "energy_meV_per_magnetic_atom": -8.1}, {"order": "parallel spins", "energy_meV_per_magnetic_atom": -7.6}, {"order": "parallel spins (0.7 μB on Ti)", "energy_meV_per_magnetic_atom": 0}]}, "structure": {"cell": {"a": 4.083, "c": 9.092}, "sites": [["La", "2g", 0, 0.5, 0.3664], ["Ti", "1a", 0, 0, 0], ["Cu", "1b", 0.5, 0.5, 0], ["As", "2g", 0, 0.5, 0.8398], ["O", "1c", 0.5, 0.5, 0.5], ["O", "1d", 0, 0, 0.5]], "relaxed_in": "r²SCAN", "starting_structure": "a calculated one from the Open Quantum Materials Database"}, "ground_state": {"method": "r²SCAN", "program": "dft", "energy_above_hull_meV_per_atom": 21}, "notes_on_the_results": {"notes": ["By their coarse meshes of k-points, the list's energies can be several meV off.", "Spins are opposed in half of the Ti–Ti pairs at 4.08 Å and in all at 5.77 Å. The spins form alternating (101) layers, 3.7 Å apart. DFT often gives a metal weak moments that the real one lacks, so this one's may not be real.", "This is the lowest state found from nine collinear starts. The list's distances and energies, per Ti, are from rougher runs with fewer k-points, on the structure relaxed from parallel spins. With the two compared states relaxed and with the full k-points, this state lies 12.4 meV per Ti below the state that is the list's zero. The order that is lowest in the list ends 0.1 meV per Ti above this one. The list leaves out further states, from −3.9 up."]}}